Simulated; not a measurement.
{"formula": "PrNi5", "space_group": "Cmmm", "property": "a calculation that gave no result", "of": "the elastic constants, and the bulk, shear and Young's moduli, in a hybrid", "method": {"name": "small strains in a hybrid, starting from the crystal as relaxed in r²SCAN0", "program": "dft", "in_general": "The crystal is strained slightly along each independent direction, in the hybrid that relaxed it and its own magnetic order. Each cell's atoms are relaxed on a coarse k-mesh, and r²SCAN's change of stress on a fine one corrects for that, except in a magnetic or correlated insulator, or where a strain nearly closes r²SCAN's gap. The moduli are Hill's means at 0 K. The DFT code relaxes the crystal and each strained cell's atoms, and gives the stresses. Our own scripts combine them and fit the constants.", "caveats": ["Our PAW files hold the 4f electrons of Pr in the core, as those of a trivalent ion, so its 4f moments and levels are left out unless a method treats that shell by name."]}, "notes": ["Its times may leave out other runs that it had begun."], "structure": {"cell": {"a": 4.825, "b": 9.135, "c": 3.989}, "sites": [["Pr", "2a", 0, 0, 0], ["Ni", "2c", 0.5, 0, 0.5], ["Ni", "4f", 0.25, 0.25, 0.5], ["Ni", "4i", 0, 0.3214, 0]], "relaxed_in": "r²SCAN0", "starting_structure": "a measured one from the Crystallography Open Database"}, "notes_on_the_results": {"notes": ["The electrons did not reach self-consistency."]}, "run_times": {"this_calculation": ["r²SCAN relaxation in a fixed cell for the elastic constants, 13 runs (12 atoms, 1,260 k-points, spin-polarised): from 6.5 min (4 steps) to 45 min (5 steps) on 16 vCPUs, summing to 3.5 h.", "r²SCAN relaxation in a fixed cell for the elastic constants, with its SCF unconverged, 6 runs (12 atoms, 1,260 k-points, spin-polarised): 5.9 to 21 min each on 16 vCPUs, summing to 64 min.", "r²SCAN0 relaxation in a fixed cell for the elastic constants, 7 runs (12 atoms, 24 k-points, spin-polarised): from 14 min (5 steps) to 64 min (12 steps) on 16 vCPUs (AMD EPYC), summing to 3.7 h.", "r²SCAN0 relaxation in a fixed cell for the elastic constants, with its SCF unconverged, 2 runs (12 atoms, 24 k-points, spin-polarised): 70 to 79 s each on 16 vCPUs (AMD EPYC).", "r²SCAN single point for the elastic constants, 14 runs (12 atoms, 24 k-points, spin-polarised): 23 s to 7.6 min each on 4 vCPUs (Intel Xeon), summing to 42 min.", "r²SCAN single point for the elastic constants, 6 runs (12 atoms, 1,260 k-points, spin-polarised): 81 s to 3.6 min each on 16 vCPUs, summing to 15 min.", "r²SCAN single point for the elastic constants, with its SCF unconverged, 2 runs (12 atoms, 1,260 k-points, spin-polarised): 7.4 to 17 min each on 16 vCPUs (AMD EPYC).", "Together these used 147 vCPU-hours."]}}